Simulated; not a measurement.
{"formula": "TiIrAu", "space_group": "Cmcm", "property": "Bader charges", "method": {"name": "r²SCAN, with Bader's analysis of the density", "program": "our DFT code", "known_error": "In our tests on over 100 crystals, our DFT code's and VASP's mean charges of an element differed by 0.01 e in the median, and by about 0.3 e at most, in perchlorates, where our DFT code's match a calculation with all the electrons."}, "notes": ["A Bader charge is not an oxidation state: in a salt it's usually smaller, and in an alloy it also counts how the atoms share the space.", "Our own script averages the atoms' charges, and gives any maximum of the density on a bond between two like atoms of a non-metal or metalloid to those atoms.", "Electrons between the atoms, as in an electride, count as an atom's unless the density has a maximum there.", "The values leave out spin–orbit coupling."], "values": {"mean_charges_e": {"Ti": 1.56, "Ir": -1.16, "Au": -0.4}, "mean_basin_volumes_Å3": {"Ti": 9.3, "Ir": 19.7, "Au": 18.3}}, "structure": {"cell": {"a": 2.99, "b": 14.368, "c": 4.412}, "sites": [["Ti", "4c", 0, 0.0907, 0.25], ["Ir", "4c", 0, 0.4395, 0.25], ["Au", "4c", 0, 0.7716, 0.25]], "relaxed_in": "r²SCAN", "starting_structure": "a calculated one from the Alexandria database"}, "ground_state": {"method": "r²SCAN", "program": "our DFT code", "energy_above_hull_meV_per_atom": 77, "magnetic_order": "none"}, "run_times": {"this_property": ["Our DFT code, r²SCAN single point with Bader charges (6 atoms, 960 k-points): 67 s on 4 vCPUs (Intel Xeon)."]}}